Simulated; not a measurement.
{"formula": "Mo12P7", "space_group": "P-6", "property": "optical response and colour of a metal", "method": {"name": "r²SCAN", "program": "dft", "known_error": "In our tests on 21 metals, its reflectance near 633 nm missed the measured one by 4 percentage points in the median, but by 19 to 28 in copper, TiN and AuAl₂, and in an earlier test by 38 in VN."}, "notes": ["The spectrum is that of independent particles, without local fields or spin–orbit coupling. The free electrons' damping isn't calculated, but taken as 0.1 eV. The transitions between bands are smeared by 0.1 eV, and their lifetimes, which would smooth peaks and dips, are left out.", "A reflectance is a flat surface's at normal incidence, and the colour is that of its mirror reflection in daylight. They and ε are means over polarisations. The film is free-standing and has that mean ε, and the sunlight is AM1.5G. The sphere is far smaller than the wavelength, and a value for a range is a mean over photon energy.", "The lowest plasmon is taken as the first energy at which ε₁ rises through zero with an ε₂ under 2, or under 5 if that zero is sharp. The strongest peak of energy loss can lie far higher. Over 8 eV ε₁ often grazes zero, so the plasmon can be many eV wide, and another zero could have counted. Its energy hasn't been tested against measurement."], "values": {"unscreened_plasma_energy_of_free_electrons_eV": 2.48, "least_unscreened_plasma_energy_over_polarisations_eV": 1.71, "polarisation_of_plasmon_and_onset": "along c", "lowest_plasmon_eV": 23.22, "interband_onset_eV": null, "reflectance_percent": {"450 nm": 57, "550 nm": 58, "633 nm": 59, "650 nm": 59}, "permittivity_at_633_nm": {"ε1": 0.55, "ε2": 29}, "interband_ε2": {"0.5 eV": 100, "0.75 eV": 72, "1 eV": 63, "1.25 eV": 47, "1.5 eV": 35, "2 eV": 29, "3 eV": 19, "5 eV": 12}, "colour_CIELAB": {"L*": 81, "a*": 0, "b*": 2, "C*": 2}, "sunlight_absorbed_by_an_opaque_piece_percent": 37, "daylight_through_a_10_nm_film_percent": 17, "width_of_hyperbolic_range_eV": 0.0, "absorption_of_a_small_sphere_in_water_um2_per_um3": {"400 to 700 nm": 11, "700 to 1350 nm": 3.6}, "mean_interband_ε2_from_800_to_2500_nm": 60}, "structure": {"cell": {"a": 9.876, "c": 3.206}, "sites": [["Mo", "3j", 0.0251, 0.2593, 0], ["Mo", "3j", 0.1286, 0.615, 0], ["Mo", "3k", 0.2298, 0.2027, 0.5], ["Mo", "3k", 0.4967, 0.1473, 0.5], ["P", "1a", 0, 0, 0], ["P", "3j", 0.4551, 0.3049, 0], ["P", "3k", 0.1776, 0.4591, 0.5]], "relaxed_in": "r²SCAN", "starting_structure": "a guess, made by putting other elements into another crystal's structure, and relaxing or resizing it with learned potentials"}, "ground_state": {"method": "r²SCAN", "program": "dft", "energy_above_hull_meV_per_atom": 83, "magnetic_order": "none"}, "notes_on_the_results": {"notes": ["The free electrons' plasma energy is 2.48 eV (1.7 across c and 3.6 along c). The plasmon is given for light polarised along c, where the crystal conducts best. That polarisation's ε₁ first rises through zero at 0.49 eV, but with an ε₂ of 98 that is too damped to count as a plasmon. The lowest zero that is sharp, or has little loss, is the plasmon at 23.22 eV.", "For light polarised along c, the ε₂ of the transitions between bands is already over 1 at 0.3 eV, the lowest energy that is looked at, so no onset is given. A clear window, in which it stays under 1 just above the plasmon, is looked for only where the plasmon lies under 5 eV.", "At 633 nm, by axis, ε is 3.2 + 27i across c and −4.7 + 33i along c. Depending on the polarisation, it reflects 57% across c and 64% along c, a contrast of 7 points.", "The absorption of a small sphere of it in water has no strong, clear peak between 0.5 and 5 eV, but rises to 40 μm² per μm³ by 5 eV. The sphere's plasmon needs ε₁ near −3.5 and a small ε₂.", "From 1.64 eV to 2.67 eV, ε₁ is negative for one polarisation and positive for another, and that is the widest of several such stretches. But to count as hyperbolic it has to be larger in size than ε₂ in both, and no such range is 0.05 eV wide. Within that stretch it comes nearest at 2.20 eV, where ε is 3.2 + 25i across c and −8.3 + 26i along c."]}, "run_times": {"this_property": ["r²SCAN single point with independent-particle optics (19 atoms, 350 k-points, 250 bands, k·p interpolation between the k-points): 1.9 min on 16 vCPUs (Intel Xeon)."]}}